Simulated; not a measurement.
{"material": "amorphous SiO₂/largely crystalline HfO₂ with an oxide layer of 75% Al and 25% Nb", "family": "dipole layers between amorphous silica and largely crystalline hafnia", "design": {"dopant": "Nb", "codopant": "Al", "share": 75}, "added_cations_1e14_per_cm2": {"Al": 5.44, "Nb": 1.81}, "method": "Learned potentials made this structure. NEP89 quenched the two films, and PET-MAD relaxed them, and then, with every mass set to 25 u, melted the middle of the stack at 5000 K, held it at 3200 K for 4.5 ps, cooled it to 1400 K in 9 ps and then to 100 K, and relaxed it. r²SCAN at 500 eV (PAW, Γ point, dipole correction) then relaxed it for up to 12 steps, towards 0.12 eV/Å. Atoms tagged 0 stayed where the potentials put them, and those tagged 2 moved as one body. The undoped stacks' and crystalline oxides' values were calculated beforehand in the DFT code, with the same PAW files. A threshold shift is the vacuum step of a blank, which is the same stack with a layer of HfO₂, less this stack's.", "check_against_measurements": "This method missed its check: for six elements, differences between mean shifts were 0.32 V off, where 0.25 was allowed and predicting no change gives 0.44. That supports a large change's direction, and not its size. The other quantities are unchecked. Measured with Al alone, in other stacks: +40 mV for each 10¹⁴/cm² (Suarez-Segovia et al., IEEE Electron Device Letters), and +0.12 V for 0.56 nm of its oxide (Zheng et al., IEEE Transactions on Electron Devices, 2022). No measured shift was compared for Nb.", "limits": "There is no silicon channel, gate metal or fixed charge, and the layer was put at the interface by hand. The potentials have no explicit long-range electrostatics. PET-MAD's energies favour large dipoles more than r²SCAN's do, so it probably exaggerates differences between layers. The slab's free faces can set its gap. The melt's height is fixed by an assumed volume for each oxide, which the added thickness mostly repeats.", "note": "This is one small glass. Its step scatters from glass to glass by 0.6 to 1.2 V, depending on the layer, so only the mean of many is a prediction. A state's shares are as the DFT code divides it among the atoms, and another division would give other shares.", "zero_of_the_shifts": "The blank only adds HfO₂ to HfO₂, which should shift nothing, yet its vacuum step lies 0.26 ± 0.05 V from that of the stack with no layer, for an unknown cause. So the zero of these shifts is unsure by about that much, and those from the blank were mostly more negative than the measured ones.", "threshold_shift_of_all_cells_V": {"mean": 0.291, "standard_error": 0.074, "cells": 128, "mean_from_the_stack_with_no_layer": 0.556}, "r2SCAN": {"vacuum_step_hafnia_less_silica_eV": -2.216, "slab_gap_eV": 3.586, "highest_filled_state_shares": {"Si": 0.01, "O": 0.95, "Hf": 0.01, "Al": 0.03, "Nb": 0.0}, "lowest_empty_state_shares": {"Si": 0.0, "O": 0.34, "Hf": 0.1, "Al": 0.0, "Nb": 0.55}, "threshold_shift_V": 0.82, "largest_force_left_eV_per_angstrom": 0.06, "dopants": {"Al": {"effective_coordination_number": 4.28, "oxygen_bond_angstrom": 1.791, "share_of_its_oxygens_on_Si": 0.23, "share_of_its_oxygens_on_Hf": 0.64}, "Nb": {"effective_coordination_number": 4.02, "oxygen_bond_angstrom": 1.874, "share_of_its_oxygens_on_Si": 0.25, "share_of_its_oxygens_on_Hf": 0.5}}, "Si_O_Si_bridges": 44, "oxygens_on_one_Si": 8, "O_O_bonds": 0}, "structure_from_the_learned_potentials": {"cell_angstrom": [10.5, 10.5, 29.0], "elements": "Si O O Si O O O O O O O O O O Si O O O O Si O Si O Si O O O Si O O Si O Si Si O O O O O Si O O Si Si Si Si Si O O O O O O Si Si O O O Si Si Si Si O O O O O O Si Si O O O O Hf O O Hf Hf O O Hf O O O O O Hf Hf O O Hf Hf O O Hf O O O O O Hf O O O Hf Hf Hf O O Hf O O O Hf O O O O O O O O Hf O Hf Hf Hf Hf O O O O O O O O Hf Hf Hf Hf O O O O Al O O Al Nb Al O O Nb O O O O Al Al O O Al O O O", "tags": "1001111100110100100000001010110110011001000101000001100100111100111110012212212222211111122211212111212122211212122211221122112121112212122211111111111111111111111111", "positions_angstrom": [[5.579, 5.3, 10.132], [6.033, 1.217, 6.51], [3.886, 8.082, 8.826], [3.683, 5.896, 12.4], [1.022, 1.718, 12.121], [10.201, 6.669, 11.841], [0.05, 0.026, 9.847], [6.35, 3.874, 10.42], [4.447, 2.524, 8.236], [1.002, 2.716, 5.473], [3.466, 1.592, 12.822], [8.13, 2.178, 11.582], [8.086, 0.843, 8.196], [1.434, 8.118, 9.923], [3.244, 1.565, 8.766], [6.092, 9.52, 8.042], [0.626, 4.282, 12.381], [9.304, 9.105, 8.245], [6.905, 5.936, 6.238], [1.547, 9.244, 6.077], [5.449, 5.414, 8.489], [9.769, 4.477, 8.706], [0.288, 3.91, 7.605], [2.596, 6.413, 6.2], [6.241, 0.566, 12.205], [10.462, 9.365, 5.798], [8.168, 10.245, 10.613], [6.982, 0.121, 7.212], [3.624, 4.549, 13.265], [4.104, 5.486, 10.846], [2.14, 1.703, 6.088], [8.631, 4.663, 11.546], [6.512, 6.904, 12.529], [4.805, 9.402, 9.013], [7.857, 9.764, 6.144], [8.778, 3.336, 9.325], [2.313, 6.823, 12.542], [8.753, 5.523, 8.015], [1.642, 5.239, 5.602], [2.445, 1.351, 11.553], [5.622, 3.816, 6.337], [9.032, 7.354, 6.181], [8.516, 5.862, 6.451], [7.854, 0.638, 11.964], [4.952, 2.414, 6.686], [1.071, 9.539, 10.661], [9.152, 8.893, 6.609], [4.192, 6.049, 6.18], [2.104, 0.169, 5.536], [2.278, 7.878, 5.495], [9.487, 4.816, 5.59], [2.924, 2.159, 10.229], [2.449, 10.331, 10.973], [5.515, 5.344, 6.853], [2.284, 7.912, 8.577], [5.165, 9.374, 10.568], [2.138, 6.531, 7.755], [2.01, 1.713, 7.724], [9.019, 10.371, 9.234], [0.8, 7.503, 12.649], [10.185, 5.125, 11.437], [7.908, 3.492, 10.694], [3.814, 0.082, 8.604], [1.738, 9.137, 7.68], [0.159, 5.08, 9.888], [8.533, 0.183, 13.326], [6.531, 6.367, 10.97], [4.398, 9.577, 13.203], [5.592, 9.6, 12.09], [0.465, 4.179, 6.015], [3.65, 2.209, 5.738], [6.708, 8.506, 12.498], [7.118, 10.067, 23.461], [1.87, 3.056, 23.478], [7.339, 8.092, 19.401], [1.87, 10.06, 23.466], [4.314, 6.553, 23.527], [2.151, 8.367, 19.399], [5.742, 3.056, 21.987], [9.558, 3.06, 23.524], [7.118, 3.063, 23.454], [0.497, 10.061, 21.994], [9.559, 6.563, 23.518], [4.971, 9.968, 16.015], [6.14, 9.92, 19.742], [8.638, 0.349, 18.921], [0.575, 0.828, 17.939], [1.819, 4.821, 19.385], [7.144, 4.702, 19.321], [1.87, 6.563, 23.477], [4.314, 3.05, 23.522], [0.5, 3.062, 22.003], [1.456, 4.896, 16.122], [0.748, 3.103, 19.867], [9.883, 4.81, 21.709], [7.128, 1.384, 19.319], [1.906, 8.308, 21.514], [0.764, 9.998, 19.947], [10.189, 10.203, 15.8], [8.185, 1.704, 16.062], [7.154, 8.31, 21.509], [0.866, 8.469, 15.774], [9.881, 8.312, 21.703], [0.661, 6.708, 19.881], [1.909, 4.813, 21.521], [8.412, 8.311, 23.091], [3.162, 1.303, 23.099], [1.913, 1.42, 19.338], [0.842, 8.512, 17.846], [7.156, 4.818, 21.505], [4.85, 9.807, 18.045], [4.313, 10.053, 23.525], [8.416, 6.192, 18.988], [9.559, 10.061, 23.517], [8.409, 1.311, 23.088], [7.153, 1.311, 21.503], [5.529, 1.3, 18.009], [3.538, 8.197, 17.832], [9.882, 1.314, 21.704], [4.626, 1.304, 21.703], [6.047, 8.065, 17.865], [9.15, 8.452, 18.778], [4.632, 4.807, 21.712], [3.162, 8.303, 23.1], [5.934, 6.494, 19.85], [4.574, 6.483, 18.226], [8.41, 4.81, 23.092], [1.04, 1.495, 16.11], [5.744, 10.056, 21.992], [1.965, 3.134, 14.756], [2.267, 10.261, 15.28], [3.251, 3.128, 19.602], [1.906, 1.315, 21.515], [4.63, 8.304, 21.709], [0.129, 3.204, 16.738], [7.119, 6.562, 23.47], [0.119, 7.664, 14.121], [0.5, 6.561, 22.0], [5.748, 6.557, 21.997], [3.165, 4.804, 23.105], [4.402, 3.037, 18.046], [10.313, 1.891, 14.478], [10.414, 5.056, 14.723], [0.564, 5.445, 17.853], [3.253, 10.23, 19.277], [0.662, 2.883, 13.356], [4.465, 2.024, 15.07], [5.681, 4.749, 17.873], [9.028, 0.754, 14.873], [4.018, 0.212, 14.667], [8.828, 3.117, 16.817], [5.921, 3.081, 19.888], [7.603, 6.368, 13.657], [8.93, 6.032, 15.071], [9.592, 7.207, 16.441], [3.125, 4.776, 17.523], [2.777, 1.917, 17.388], [1.963, 6.76, 15.792], [10.017, 6.888, 18.345], [10.097, 9.952, 18.545], [3.194, 6.452, 19.628], [8.216, 4.724, 16.145], [3.548, 2.995, 13.913], [0.638, 9.028, 12.124], [8.121, 3.131, 18.498], [4.971, 6.685, 13.023]]}, "structure_after_r2SCAN": {"cell_angstrom": [10.5, 10.5, 29.0], "elements": "Si O O Si O O O O O O O O O O Si O O O O Si O Si O Si O O O Si O O Si O Si Si O O O O O Si O O Si Si Si Si Si O O O O O O Si Si O O O Si Si Si Si O O O O O O Si Si O O O O Hf O O Hf Hf O O Hf O O O O O Hf Hf O O Hf Hf O O Hf O O O O O Hf O O O Hf Hf Hf O O Hf O O O Hf O O O O O O O O Hf O Hf Hf Hf Hf O O O O O O O O Hf Hf Hf Hf O O O O Al O O Al Nb Al O O Nb O O O O Al Al O O Al O O O", "tags": "1001111100110100100000001010110110011001000101000001100100111100111110012212212222211111122211212111212122211212122211221122112121112212122211111111111111111111111111", "positions_angstrom": [[5.523, 5.291, 10.122], [6.033, 1.217, 6.51], [3.886, 8.082, 8.826], [3.575, 5.893, 12.366], [0.936, 1.771, 12.042], [10.099, 6.704, 11.776], [0.021, 0.043, 9.847], [6.313, 3.88, 10.425], [4.447, 2.524, 8.236], [1.002, 2.716, 5.473], [3.342, 1.619, 12.846], [8.077, 2.17, 11.55], [8.086, 0.843, 8.196], [1.426, 8.128, 9.921], [3.244, 1.565, 8.766], [6.092, 9.52, 8.042], [0.575, 4.338, 12.397], [9.304, 9.105, 8.245], [6.905, 5.936, 6.238], [1.547, 9.244, 6.077], [5.449, 5.414, 8.489], [9.769, 4.477, 8.706], [0.288, 3.91, 7.605], [2.596, 6.413, 6.2], [6.153, 0.596, 12.142], [10.462, 9.365, 5.798], [8.115, 10.224, 10.578], [6.982, 0.121, 7.212], [3.531, 4.577, 13.283], [4.039, 5.446, 10.834], [2.14, 1.703, 6.088], [8.589, 4.658, 11.537], [6.376, 6.935, 12.491], [4.805, 9.402, 9.013], [7.857, 9.764, 6.144], [8.766, 3.339, 9.319], [2.203, 6.814, 12.502], [8.753, 5.523, 8.015], [1.642, 5.239, 5.602], [2.372, 1.38, 11.526], [5.622, 3.816, 6.337], [9.032, 7.354, 6.181], [8.516, 5.862, 6.451], [7.77, 0.632, 11.901], [4.952, 2.414, 6.686], [1.042, 9.547, 10.645], [9.152, 8.893, 6.609], [4.192, 6.049, 6.18], [2.104, 0.169, 5.536], [2.278, 7.878, 5.495], [9.487, 4.816, 5.59], [2.922, 2.17, 10.227], [2.405, 10.352, 10.981], [5.515, 5.344, 6.853], [2.284, 7.912, 8.577], [5.119, 9.353, 10.574], [2.138, 6.531, 7.755], [2.01, 1.713, 7.724], [9.002, 10.367, 9.223], [0.698, 7.514, 12.604], [10.131, 5.147, 11.421], [7.873, 3.494, 10.67], [3.814, 0.082, 8.604], [1.738, 9.137, 7.68], [0.152, 5.076, 9.892], [8.407, 0.138, 13.266], [6.439, 6.396, 10.945], [4.296, 9.626, 13.191], [5.502, 9.629, 12.091], [0.465, 4.179, 6.015], [3.65, 2.209, 5.738], [6.605, 8.532, 12.525], [6.773, 10.051, 23.387], [1.525, 3.04, 23.404], [6.997, 8.07, 19.323], [1.525, 10.044, 23.392], [3.968, 6.537, 23.453], [1.821, 8.362, 19.34], [5.397, 3.04, 21.913], [9.212, 3.044, 23.45], [6.772, 3.047, 23.38], [0.152, 10.045, 21.92], [9.214, 6.547, 23.444], [4.743, 9.96, 15.986], [5.833, 9.907, 19.674], [8.351, 0.391, 18.839], [0.29, 0.807, 17.872], [1.475, 4.798, 19.304], [6.811, 4.704, 19.229], [1.524, 6.547, 23.403], [3.968, 3.035, 23.448], [0.154, 3.046, 21.929], [1.197, 4.905, 16.054], [0.41, 3.089, 19.792], [9.537, 4.795, 21.635], [6.829, 1.388, 19.252], [1.561, 8.292, 21.44], [0.417, 9.977, 19.878], [9.988, 10.2, 15.739], [8.005, 1.713, 15.96], [6.809, 8.294, 21.435], [0.672, 8.476, 15.72], [9.536, 8.296, 21.629], [0.309, 6.696, 19.815], [1.564, 4.797, 21.447], [8.067, 8.295, 23.017], [2.817, 1.287, 23.026], [1.603, 1.401, 19.279], [0.517, 8.49, 17.797], [6.811, 4.802, 21.431], [4.532, 9.807, 18.0], [3.968, 10.037, 23.451], [8.091, 6.193, 18.903], [9.214, 10.045, 23.443], [8.064, 1.295, 23.014], [6.808, 1.296, 21.429], [5.239, 1.29, 17.956], [3.207, 8.218, 17.785], [9.536, 1.298, 21.63], [4.281, 1.288, 21.629], [5.703, 8.051, 17.804], [8.792, 8.467, 18.673], [4.286, 4.791, 21.638], [2.816, 8.287, 23.026], [5.591, 6.476, 19.771], [4.218, 6.473, 18.133], [8.064, 4.795, 23.018], [0.813, 1.482, 16.065], [5.398, 10.041, 21.918], [1.783, 3.158, 14.727], [2.072, 10.258, 15.228], [2.926, 3.107, 19.545], [1.561, 1.3, 21.441], [4.284, 8.289, 21.635], [-0.101, 3.196, 16.694], [6.774, 6.546, 23.396], [-0.0, 7.658, 14.068], [0.155, 6.546, 21.926], [5.403, 6.541, 21.923], [2.82, 4.788, 23.031], [4.101, 3.018, 17.994], [10.156, 1.886, 14.389], [10.179, 5.054, 14.665], [0.256, 5.464, 17.77], [2.933, 10.218, 19.26], [0.53, 2.889, 13.297], [4.246, 2.053, 15.133], [5.356, 4.749, 17.789], [8.857, 0.757, 14.793], [3.821, 0.242, 14.639], [8.594, 3.112, 16.77], [5.598, 3.083, 19.812], [7.423, 6.336, 13.61], [8.692, 6.013, 15.037], [9.325, 7.233, 16.355], [2.807, 4.729, 17.48], [2.507, 1.859, 17.354], [1.768, 6.761, 15.8], [9.696, 6.907, 18.257], [9.776, 9.948, 18.449], [2.852, 6.438, 19.544], [7.982, 4.713, 16.115], [3.396, 3.03, 13.934], [0.585, 9.048, 12.106], [7.808, 3.135, 18.422], [4.833, 6.734, 12.975]]}, "run_times": ["melt and quench of 2 cells with the learned potential PET-MAD, 64 runs (166 atoms): 2,433 to 7,485 s each on 4 vCPUs (AMD EPYC, Intel Xeon).", "r²SCAN relaxation, 128 runs (166 atoms): 93 to 1,123 s each on 16 vCPUs (AMD EPYC, Intel Xeon).", "HSE06 single point, 4 runs (166 atoms): 483 to 681 s each on 16 vCPUs (AMD EPYC)."]}